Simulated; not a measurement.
{"guest": "Hf", "face": "CoSi₂(110)", "about": "Hf in place of Si, from the face inwards. That bears on whether it gathers at the face of a growing film of CoSi2, or is buried in it. The face was cut from the crystal with a = 5.35 Å, with Co and Si outermost.", "method": "Plane-wave PAW DFT in VASP 6.6.1, with its usual datasets at 450 eV. rev-vdW-DF2 made the structures, from the proposals of the learned potential PET-MAD. RPBE, BEEF-vdW and r²SCAN+rVV10 are single points on those, with all lengths scaled to each one's own lattice. The face is an ideal one, in a small cell with no other defect, and energies are electronic unless they say otherwise. The slab is Co24Si48, 9.5 Å thick with its lowest 24 atoms held, in a cell of 0.81 nm² by 23 Å. Its k-mesh is 2×2 shifted for structures and 4×4 shifted for energies, which are extrapolated from a Gaussian smearing of 0.2 eV, and have a dipole correction. The slab's runs have no spin, and each state was tested for a magnet from one start in rev-vdW-DF2. Against rev-vdW-DF2's, lengths are +0.7% in RPBE, +0.2% in BEEF-vdW, -0.7% in r²SCAN+rVV10. The guest is counted from solid Hf, and the atom that it replaces from solid Si, which needn't be in equilibrium with this compound.", "search": "One Si atom was replaced in each of 3 of its planes. At each site, PET-MAD relaxed 32 starts up to 1.5 Å off the site, and DFT the lowest one or two that stayed within 2.4 Å of it and left the other atoms on theirs. Any structure in which whole planes of the film had slid was set aside, even if lower, since these values are for the unfaulted film. The guest may be lower between the atoms, on top of the face, or where a neighbour has filled the site, none of which is sought here, and nor is any barrier.", "known_errors": ["Our check against measurements, mostly quoted ones, had only lone atoms in pure metals, with no halogen and only two on a lattice site. It added the interstitials' zero-point energies. For the deepest H's energy against the enthalpy of solution in the bulk, in 14 cases (H), rev-vdW-DF2 was off by a mean 0.11 eV (24% of their mean size), and by 21% in the changes between them, which met our mark. The first figure is 42% in RPBE, 52% in BEEF-vdW and 23% in r²SCAN+rVV10. For the face's state against the deepest, beside the enthalpy of segregation, in 15 cases (C, S, Si and H), rev-vdW-DF2 was off by a mean 0.29 eV (23% of their mean size), and by 56% in the changes between them, which missed our mark. The first figure is 25% in RPBE, 25% in BEEF-vdW and 30% in r²SCAN+rVV10. Those on a lattice site were off by 0.70 eV (50%) and 0.75 eV (79%), against measurements that we had marked beforehand as weak.", "In random samples, the differences between a case's states and tops moved by a mean 0.01 eV (1% of their mean size) and at most 0.10 eV, in 174 cases, with two more k-points each way in rev-vdW-DF2. Lone atoms' formation energies then moved by a mean 0.01 eV (1% of their mean size) and at most 0.14 eV, in 171 cases. The Bader charges' grid wasn't tested.", "Our DFT code, a second code with its own datasets, differed on the energies between states and tops by a mean 0.02 eV (1% of their mean size) and at most 0.14 eV, in 122 cases, and in r²SCAN+rVV10 by a mean 0.02 eV (1% of their mean size) and at most 0.15 eV, in 122 cases. It didn't repeat the formation energies.", "On lattice sites, a larger slab moved those differences in rev-vdW-DF2 by a mean 0.11 eV (13% of their mean size) and at most 0.53 eV, in 18 cases, and the formation energies by a mean 0.09 eV (5% of their mean size) and at most 0.59 eV, in 20 cases.", "Between the atoms, a larger slab moved those differences in rev-vdW-DF2 by a mean 0.08 eV (4% of their mean size) and at most 0.37 eV, in 9 cases, and the formation energies by a mean 0.05 eV (4% of their mean size) and at most 0.20 eV, in 9 cases.", "With three times the starts, on the same potential, 1 of 119 states and 1 of 15 tops were new or over 0.05 eV lower."], "sites": [{"site_under_the_outermost_atoms_Å": 0.0, "the_guest_lies": "in the site", "formation_energy_eV": {"rev-vdW-DF2": -0.04, "RPBE": -0.03, "BEEF-vdW": -0.04, "r²SCAN+rVV10": -0.03, "range": "0.01 eV, of values near zero", "signs": "too near zero to tell"}, "energy_over_that_at_3.8_Å_eV": {"rev-vdW-DF2": -0.33, "RPBE": -0.35, "BEEF-vdW": -0.38, "r²SCAN+rVV10": -0.54, "range": "0.21 eV, 52% of their mean size", "signs": "agree"}, "in_rev-vdW-DF2": {"move_off_the_site_Å": 0.35, "height_over_the_clean_face's_outermost_atoms_Å": 0.29, "nearest_neighbours_Å": {"Co": [2.48, 2.51, 2.55], "Si": [2.75, 2.77, 2.82, 2.9]}, "bader_charge_e": 1.34, "largest_move_of_a_film_atom_Å": 0.32, "it_and_its_neighbours_Å": "Hf 0.00 0.00 0.29; Co -0.81 -0.97 -1.84; Co -0.74 2.37 -0.03; Co 2.53 0.02 -0.02; Si 1.59 2.22 -0.02; Si -1.77 -2.11 0.00; Si 1.54 -0.98 -1.86; Si -1.53 1.24 -1.84"}}, {"site_under_the_outermost_atoms_Å": 1.9, "the_guest_lies": "in the site", "formation_energy_eV": {"rev-vdW-DF2": 0.15, "RPBE": 0.19, "BEEF-vdW": 0.2, "r²SCAN+rVV10": 0.32, "range": "0.17 eV, 79% of their mean size", "signs": "agree"}, "energy_over_that_at_3.8_Å_eV": {"rev-vdW-DF2": -0.14, "RPBE": -0.13, "BEEF-vdW": -0.15, "r²SCAN+rVV10": -0.18, "range": "0.05 eV, 33% of their mean size", "signs": "agree"}, "in_rev-vdW-DF2": {"move_off_the_site_Å": 0.1, "height_over_the_clean_face's_outermost_atoms_Å": -1.77, "nearest_neighbours_Å": {"Co": [2.4, 2.43, 2.43, 2.5], "Si": [2.73, 2.76, 2.77, 2.77, 2.79, 2.79]}, "bader_charge_e": 1.38, "largest_move_of_a_film_atom_Å": 0.24, "it_and_its_neighbours_Å": "Hf 0.00 0.00 -1.77; Co -0.80 -1.14 0.19; Co -0.80 2.29 -1.93; Co 2.42 0.00 -1.93; Co -0.82 -1.15 -3.83; Si -1.57 -2.23 -1.82; Si 1.59 2.25 -1.84; Si 1.67 -1.08 0.16; Si -1.57 1.21 0.16; Si -1.56 1.10 -3.81; Si 1.56 -1.11 -3.81"}}, {"site_under_the_outermost_atoms_Å": 3.8, "the_guest_lies": "in the site", "formation_energy_eV": {"rev-vdW-DF2": 0.29, "RPBE": 0.33, "BEEF-vdW": 0.35, "r²SCAN+rVV10": 0.5, "range": "0.21 eV, 57% of their mean size", "signs": "agree"}, "in_rev-vdW-DF2": {"move_off_the_site_Å": 0.13, "height_over_the_clean_face's_outermost_atoms_Å": -3.67, "nearest_neighbours_Å": {"Co": [2.42, 2.42, 2.44, 2.45], "Si": [2.74, 2.75, 2.76, 2.76, 2.78, 2.78]}, "bader_charge_e": 1.38, "largest_move_of_a_film_atom_Å": 0.24, "it_and_its_neighbours_Å": "Hf 0.00 0.00 -3.67; Co -0.81 2.28 -3.72; Co 2.42 0.00 -3.72; Co -0.83 -1.17 -1.70; Co -0.81 -1.14 -5.69; Si 1.58 2.24 -3.77; Si -1.59 -2.24 -3.73; Si 1.61 -1.14 -1.74; Si -1.61 1.14 -1.74; Si -1.57 1.10 -5.69; Si 1.56 -1.11 -5.69"}}], "run_times": ["rev-vdW-DF2 single points on a crystal at several volumes in VASP, 3 runs (2 to 3 atoms): 280 to 395 s each on 16 vCPUs (AMD EPYC, Intel Xeon).", "RPBE single points on a crystal at several volumes in VASP, 3 runs (2 to 3 atoms): 23 to 37 s each on 16 vCPUs (AMD EPYC).", "BEEF-vdW single points on a crystal at several volumes in VASP, 3 runs (2 to 3 atoms): 395 to 448 s each on 16 vCPUs (AMD EPYC).", "r²SCAN+rVV10 single points on a crystal at several volumes in VASP, 3 runs (2 to 3 atoms): 148 to 367 s each on 16 vCPUs (AMD EPYC, Intel Xeon).", "a search with the learned potential PET-MAD, 4 runs (72 atoms): 59 to 129 s each on 16 vCPUs (AMD EPYC, Intel Xeon).", "rev-vdW-DF2 relaxation of a slab in VASP, with the learned potential PET-MAD choosing the steps, 6 runs (72 atoms): 387 to 786 s each on 16 vCPUs (AMD EPYC).", "rev-vdW-DF2 single point on a slab in VASP, with Bader's charges by critic2, 4 runs (72 atoms): 404 to 645 s each on 16 vCPUs (AMD EPYC, Intel Xeon).", "RPBE, BEEF-vdW and r²SCAN+rVV10 single points on a slab in VASP, 4 runs (72 atoms): 2,186 to 4,248 s each on 16 vCPUs (AMD EPYC).", "rev-vdW-DF2 test for spin in VASP, 4 runs (72 atoms): 924 to 1,066 s each on 16 vCPUs (AMD EPYC)."]}